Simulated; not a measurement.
{"material": "amorphous Si₀.₆Al₀.₄O₁.₈ on Si", "family": "amorphous insulators on silicon, germanium and other cubic channels", "design": {"channel": "Si", "host": "Si", "guest": "Al", "share": 0.4, "nitrogen": 0}, "what": "one periodic stack of amorphous Si₀.₆Al₀.₄O₁.₈ and Si(001), with two interfaces", "formula": "Al18O97Si115", "method": "A stack is periodic, with two abrupt interfaces on Si(001), and has no native oxide, interlayer, hydrogen or fixed charge. The insulator has just enough extra anions to take the electrons of the faces' cut bonds. The insulator was melted and quenched between the faces by the learned potential PET-MAD, with every mass set to 25 u, under restraints that keep the channel whole, its back bonds free of anions, the anions apart and the film unpolarised. Then r²SCAN relaxed it for up to about eight steps at one k-point, with the channel's inner planes held, and lined up the two sides by the potentials at their atoms. The insulator's edges are medians over 6 cells of the glass alone, which PET-MAD quenched and r²SCAN relaxed. They are from PBE0 with 1/ε∞ of exact exchange, in one snapshot of PET-MAD's zero-point and 300 K vibrations. The channel's edges are HSE06's at r²SCAN's lattice, with the valence edge raised as spin–orbit coupling raises r²SCAN's. The code is our DFT code, but for the channel's lattice and spin–orbit shift and the glass's ε∞, which are VASP's.", "check_against_measurements": {"summary": "This method failed its check, against internal photoemission from one group on 12 channels and photoemission from seven groups on silicon. Between channels, a change in the insulator's conduction edge over the channel's valence edge was 0.68 eV off (root mean square), where 0.5 was allowed and predicting no change gives 0.70. A change of insulator was 0.69 eV off for electrons, against 0.64, and 0.87 for holes, against 0.92. Without silica, both were about twice as far off as predicting no change. Against internal photoemission, the conduction edges of insulators other than silica lay 0.5 eV too low on silicon, on average, and 0.5 eV too high on germanium. Barriers for holes were 0.7 eV too high on average, and Al₂O₃'s and HfO₂'s on silicon 0.9 to 2.3 eV too high. Nine of the alloy channels weren't compared, SiGe among them. The channel's gap, which the barrier for electrons subtracts, is unchecked, as are the density, the permittivity and the bonds.", "properties": {}}, "caveats": ["The potential feels no long-range field, and it sets where the ions near the interface end up, and so the interface's dipole. Melting eight pairs again in r²SCAN moved their mean barriers by up to 0.7 eV, and the standard errors leave that out.", "A stack has a gap if r²SCAN gives it over 0.3 eV at its one k-point. The others are averaged in, and the mean is unsound if they are the majority.", "By our own rule, a cell is partly crystallised if its cations' strongest Bragg peak is over half a perfect crystal's. Glassy ones have 0.15 to 0.4 of it, and some lie between.", "The hybrid's gaps of these glasses can miss those of real films by about 2 eV either way. Silica's is 9.9 eV against a measured 8.9 (Afanas'ev and Stesmans, 2000)."], "against_photoemission": "This very pair wasn't compared. In the check's Si₀.₆Hf₀.₄O₂ on Si, the insulator's conduction edge over the channel's valence edge is 0.28 eV above one group's measured value, and the barrier for holes is 1.22 eV above one group's measured value. In the check's SiO₂ on Si, the insulator's conduction edge over the channel's valence edge is 0.11 eV below the median of 3 series of measurements (whose values span 0.2 eV), and the barrier for holes is 1.13 eV above the median of 5 series of measurements (whose values span 0.5 eV). This design may miss by another amount.", "this_stack": {"electron_barrier_ev": 3.298, "hole_barrier_ev": 4.296, "r2scan_gap_at_one_k_point_ev": 0.749}, "mean_of_all_stacks": {"electron_barrier_ev": 2.548, "hole_barrier_ev": 5.043, "percent_with_a_gap": 90.0}, "partly_crystallised": false, "strongest_bragg_peak_of_the_cations": 0.207, "mean_atom_of_the_channel_faces": {"bonds_to_insulator_anions": 1.938, "bonds_to_insulator_cations": 0.0, "bonds_along_the_face": 0.0, "share_with_under_four_bonds": 0.062}, "largest_force_left_ev_angstrom": 0.156, "quench_ps": 13.8, "structure_from_learned_potential": {"lattice_angstrom": [[10.88, 0.0, 0.0], [0.0, 10.88, 0.0], [0.0, 0.0, 32.014]], "sites_fractional": [["Si", 0.9756, 0.9756, 0.426], ["Si", 0.2288, 0.2876, 0.4327], ["Si", 0.0377, 0.5272, 0.4255], ["Si", 0.2545, 0.7307, 0.4233], ["Si", 0.5347, 0.0344, 0.4365], ["Si", 0.7632, 0.2172, 0.4258], ["Si", 0.5187, 0.4974, 0.4134], ["Si", 0.7772, 0.7666, 0.4165], ["Si", 0.1233, 0.3823, 0.3789], ["Si", 0.377, 0.1429, 0.3949], ["Si", 0.1387, 0.8817, 0.387], ["Si", 0.3819, 0.6225, 0.3776], ["Si", 0.6496, 0.3619, 0.3828], ["Si", 0.8812, 0.112, 0.378], ["Si", 0.6209, 0.8843, 0.3856], ["Si", 0.8886, 0.6229, 0.3806], ["Si", 0.0003, 0.2501, 0.3393], ["Si", 0.2582, 0.0125, 0.3449], ["Si", 0.0113, 0.757, 0.3406], ["Si", 0.2521, 0.4998, 0.3374], ["Si", 0.5002, 0.2501, 0.3433], ["Si", 0.7456, 0.9966, 0.3386], ["Si", 0.5058, 0.7568, 0.3398], ["Si", 0.7564, 0.502, 0.3398], ["Si", 0.125, 0.125, 0.2974], ["Si", 0.375, 0.375, 0.2974], ["Si", 0.125, 0.625, 0.2974], ["Si", 0.375, 0.875, 0.2974], ["Si", 0.625, 0.125, 0.2974], ["Si", 0.875, 0.375, 0.2974], ["Si", 0.625, 0.625, 0.2974], ["Si", 0.875, 0.875, 0.2974], ["Si", 0.0, 0.0, 0.2549], ["Si", 0.25, 0.25, 0.2549], ["Si", 0.0, 0.5, 0.2549], ["Si", 0.25, 0.75, 0.2549], ["Si", 0.5, 0.0, 0.2549], ["Si", 0.75, 0.25, 0.2549], ["Si", 0.5, 0.5, 0.2549], ["Si", 0.75, 0.75, 0.2549], ["Si", 0.125, 0.375, 0.2124], ["Si", 0.375, 0.125, 0.2124], ["Si", 0.125, 0.875, 0.2124], ["Si", 0.375, 0.625, 0.2124], ["Si", 0.625, 0.375, 0.2124], ["Si", 0.875, 0.125, 0.2124], ["Si", 0.625, 0.875, 0.2124], ["Si", 0.875, 0.625, 0.2124], ["Si", 0.0, 0.25, 0.1699], ["Si", 0.25, 0.0, 0.1699], ["Si", 0.0, 0.75, 0.1699], ["Si", 0.25, 0.5, 0.1699], ["Si", 0.5, 0.25, 0.1699], ["Si", 0.75, 0.0, 0.1699], ["Si", 0.5, 0.75, 0.1699], ["Si", 0.75, 0.5, 0.1699], ["Si", 0.125, 0.125, 0.1274], ["Si", 0.375, 0.375, 0.1274], ["Si", 0.125, 0.625, 0.1274], ["Si", 0.375, 0.875, 0.1274], ["Si", 0.625, 0.125, 0.1274], ["Si", 0.875, 0.375, 0.1274], ["Si", 0.625, 0.625, 0.1274], ["Si", 0.875, 0.875, 0.1274], ["Si", 0.9966, 0.0007, 0.0849], ["Si", 0.2481, 0.2522, 0.0843], ["Si", 0.9968, 0.4988, 0.0854], ["Si", 0.2502, 0.753, 0.0853], ["Si", 0.4945, 0.0028, 0.0845], ["Si", 0.7485, 0.2513, 0.0836], ["Si", 0.4974, 0.4996, 0.0859], ["Si", 0.7459, 0.7561, 0.086], ["Si", 0.1173, 0.3715, 0.0419], ["Si", 0.3694, 0.1268, 0.0406], ["Si", 0.1255, 0.8789, 0.0432], ["Si", 0.372, 0.6221, 0.0443], ["Si", 0.6192, 0.3788, 0.0421], ["Si", 0.8664, 0.1166, 0.0411], ["Si", 0.6172, 0.8752, 0.043], ["Si", 0.8686, 0.6277, 0.0459], ["Si", 0.0126, 0.2213, 0.0017], ["Si", 0.2259, 0.0207, 0.9984], ["Si", 0.0138, 0.7319, 0.0065], ["Si", 0.2221, 0.5222, 0.0038], ["Si", 0.511, 0.2371, 0.0], ["Si", 0.7113, 0.0188, 0.9988], ["Si", 0.5146, 0.7268, 0.0031], ["Si", 0.725, 0.5283, 0.0036], ["Si", 0.5856, 0.4305, 0.6419], ["Si", 0.935, 0.2329, 0.9075], ["O", 0.13, 0.638, 0.9065], ["O", 0.6453, 0.6668, 0.7506], ["Al", 0.9692, 0.9643, 0.8725], ["Si", 0.5564, 0.5064, 0.5126], ["O", 0.5736, 0.2758, 0.6576], ["O", 0.435, 0.4308, 0.6375], ["O", 0.9699, 0.9902, 0.7372], ["Si", 0.7628, 0.3223, 0.7864], ["O", 0.0548, 0.2366, 0.8805], ["O", 0.5346, 0.5116, 0.4617], ["O", 0.3102, 0.2159, 0.652], ["O", 0.8777, 0.4387, 0.6624], ["O", 0.8757, 0.0897, 0.8979], ["O", 0.7009, 0.1923, 0.5652], ["Si", 0.3113, 0.3682, 0.8413], ["Si", 0.7109, 0.0462, 0.5757], ["O", 0.47, 0.2415, 0.5866], ["O", 0.1883, 0.7562, 0.6296], ["O", 0.58, 0.9875, 0.5618], ["O", 0.4497, 0.8521, 0.6572], ["O", 0.5945, 0.7371, 0.8977], ["Si", 0.2498, 0.5531, 0.9108], ["Al", 0.6425, 0.5193, 0.7265], ["O", 0.4958, 0.9886, 0.4825], ["Al", 0.2226, 0.7466, 0.739], ["Si", 0.2534, 0.952, 0.9024], ["O", 0.954, 0.2573, 0.9567], ["O", 0.5685, 0.36, 0.5221], ["O", 0.2705, 0.9797, 0.9521], ["O", 0.7829, 0.8031, 0.601], ["O", 0.8301, 0.3318, 0.8957], ["Si", 0.8699, 0.3465, 0.7021], ["Si", 0.1779, 0.4688, 0.499], ["O", 0.6214, 0.6285, 0.9889], ["O", 0.4401, 0.2934, 0.8643], ["O", 0.1395, 0.1985, 0.595], ["O", 0.1112, 0.6141, 0.7356], ["O", 0.5443, 0.056, 0.8143], ["O", 0.965, 0.7762, 0.9618], ["Si", 0.6283, 0.9374, 0.8165], ["Si", 0.427, 0.2805, 0.6335], ["Si", 0.9967, 0.4823, 0.6337], ["Si", 0.7604, 0.4542, 0.9121], ["O", 0.234, 0.2611, 0.8203], ["O", 0.2121, 0.6025, 0.5143], ["O", 0.0069, 0.6025, 0.8161], ["O", 0.3368, 0.7536, 0.4633], ["Al", 0.0276, 0.7565, 0.9129], ["O", 0.8766, 0.8662, 0.4339], ["O", 0.1181, 0.6275, 0.9981], ["Al", 0.7648, 0.7629, 0.7723], ["Si", 0.533, 0.2964, 0.907], ["O", 0.4902, 0.8739, 0.7353], ["O", 0.9672, 0.8567, 0.6583], ["O", 0.5555, 0.8107, 0.8113], ["Si", 0.8706, 0.8422, 0.5627], ["O", 0.1724, 0.373, 0.5374], ["O", 0.3665, 0.8603, 0.8909], ["O", 0.1185, 0.4624, 0.6609], ["O", 0.7866, 0.4733, 0.9611], ["Si", 0.989, 0.1883, 0.482], ["O", 0.9944, 0.3957, 0.592], ["O", 0.1376, 0.6381, 0.428], ["O", 0.7687, 0.6983, 0.8236], ["O", 0.0086, 0.0439, 0.8264], ["O", 0.1191, 0.218, 0.4582], ["Si", 0.0317, 0.6828, 0.7747], ["Al", 0.6794, 0.1465, 0.6678], ["O", 0.8266, 0.9838, 0.5517], ["O", 0.1339, 0.789, 0.7824], ["O", 0.4478, 0.5818, 0.5321], ["O", 0.8079, 0.2186, 0.6886], ["Al", 0.8985, 0.0469, 0.7793], ["O", 0.1009, 0.0921, 0.6697], ["O", 0.2065, 0.8645, 0.7012], ["Al", 0.7974, 0.8775, 0.6482], ["O", 0.8316, 0.1921, 0.7836], ["O", 0.8533, 0.7523, 0.5228], ["O", 0.9812, 0.6276, 0.6223], ["O", 0.2461, 0.4364, 0.8795], ["O", 0.2475, 0.0653, 0.8714], ["O", 0.8215, 0.424, 0.8157], ["O", 0.3777, 0.6255, 0.9022], ["Al", 0.1209, 0.4559, 0.7148], ["O", 0.9046, 0.7236, 0.753], ["O", 0.7561, 0.9308, 0.7863], ["O", 0.6503, 0.1315, 0.4433], ["Al", 0.7385, 0.7571, 0.8743], ["Si", 0.5974, 0.2982, 0.5667], ["Al", 0.7148, 0.0458, 0.9034], ["Si", 0.1997, 0.1224, 0.634], ["O", 0.6141, 0.4198, 0.9058], ["O", 0.6194, 0.137, 0.992], ["O", 0.6882, 0.5697, 0.5227], ["O", 0.5694, 0.0549, 0.6896], ["O", 0.6202, 0.8045, 0.512], ["O", 0.6951, 0.9335, 0.8639], ["O", 0.504, 0.4644, 0.7429], ["O", 0.2661, 0.9987, 0.6205], ["Si", 0.0444, 0.7632, 0.6219], ["Si", 0.5159, 0.9035, 0.5254], ["O", 0.7577, 0.3984, 0.7385], ["O", 0.7399, 0.0386, 0.6274], ["O", 0.6235, 0.3013, 0.8018], ["O", 0.0431, 0.4712, 0.4731], ["O", 0.3946, 0.8333, 0.5392], ["Si", 0.3712, 0.4969, 0.7593], ["Si", 0.4536, 0.7513, 0.9112], ["O", 0.4507, 0.7811, 0.9614], ["O", 0.7315, 0.6824, 0.4549], ["O", 0.2738, 0.4004, 0.4639], ["O", 0.4688, 0.2748, 0.9512], ["Al", 0.5513, 0.2002, 0.8329], ["Al", 0.3436, 0.6958, 0.5158], ["Si", 0.074, 0.2972, 0.5654], ["O", 0.8072, 0.5763, 0.8871], ["O", 0.012, 0.8328, 0.5779], ["Al", 0.0615, 0.9568, 0.6954], ["O", 0.2637, 0.4876, 0.9566], ["O", 0.1204, 0.1238, 0.9898], ["O", 0.3675, 0.4672, 0.8096], ["O", 0.8657, 0.254, 0.4612], ["Al", 0.1388, 0.1528, 0.8442], ["O", 0.9949, 0.3602, 0.7284], ["O", 0.363, 0.6575, 0.7555], ["Al", 0.2926, 0.866, 0.6487], ["Si", 0.548, 0.9075, 0.6901], ["O", 0.6892, 0.8502, 0.6862], ["O", 0.1072, 0.8983, 0.8977], ["Al", 0.8612, 0.5654, 0.8327], ["O", 0.7232, 0.9732, 0.9509], ["Al", 0.5044, 0.7452, 0.7642], ["O", 0.9811, 0.0414, 0.4719], ["O", 0.6136, 0.1746, 0.8893], ["O", 0.8983, 0.8184, 0.883], ["Si", 0.7243, 0.7034, 0.505], ["O", 0.6454, 0.5239, 0.6728], ["O", 0.6477, 0.4111, 0.5965], ["O", 0.2638, 0.4282, 0.7363], ["O", 0.9908, 0.2229, 0.5306]]}, "structure_after_r2scan": {"lattice_angstrom": [[10.88, 0.0, 0.0], [0.0, 10.88, 0.0], [0.0, 0.0, 32.014]], "sites_fractional": [["Si", 0.9668, 0.9727, 0.4254], ["Si", 0.2187, 0.2865, 0.4321], ["Si", 0.0291, 0.5286, 0.4234], ["Si", 0.2469, 0.7298, 0.4222], ["Si", 0.5253, 0.0352, 0.4349], ["Si", 0.7538, 0.2162, 0.4249], ["Si", 0.508, 0.4993, 0.4129], ["Si", 0.7675, 0.7675, 0.415], ["Si", 0.1166, 0.3816, 0.3783], ["Si", 0.37, 0.1442, 0.3949], ["Si", 0.1325, 0.8825, 0.387], ["Si", 0.3747, 0.6247, 0.3763], ["Si", 0.6444, 0.3652, 0.3835], ["Si", 0.8753, 0.1118, 0.3779], ["Si", 0.6137, 0.8866, 0.3849], ["Si", 0.8814, 0.6251, 0.3797], ["Si", 0.997, 0.2475, 0.3387], ["Si", 0.255, 0.0109, 0.3446], ["Si", 0.0092, 0.7563, 0.3404], ["Si", 0.2486, 0.4968, 0.3368], ["Si", 0.4978, 0.2497, 0.3433], ["Si", 0.7428, 0.9947, 0.3381], ["Si", 0.504, 0.7556, 0.3391], ["Si", 0.7542, 0.5006, 0.3393], ["Si", 0.125, 0.125, 0.2974], ["Si", 0.375, 0.375, 0.2974], ["Si", 0.125, 0.625, 0.2974], ["Si", 0.375, 0.875, 0.2974], ["Si", 0.625, 0.125, 0.2974], ["Si", 0.875, 0.375, 0.2974], ["Si", 0.625, 0.625, 0.2974], ["Si", 0.875, 0.875, 0.2974], ["Si", 0.0, 0.0, 0.2549], ["Si", 0.25, 0.25, 0.2549], ["Si", 0.0, 0.5, 0.2549], ["Si", 0.25, 0.75, 0.2549], ["Si", 0.5, 0.0, 0.2549], ["Si", 0.75, 0.25, 0.2549], ["Si", 0.5, 0.5, 0.2549], ["Si", 0.75, 0.75, 0.2549], ["Si", 0.125, 0.375, 0.2124], ["Si", 0.375, 0.125, 0.2124], ["Si", 0.125, 0.875, 0.2124], ["Si", 0.375, 0.625, 0.2124], ["Si", 0.625, 0.375, 0.2124], ["Si", 0.875, 0.125, 0.2124], ["Si", 0.625, 0.875, 0.2124], ["Si", 0.875, 0.625, 0.2124], ["Si", 0.0, 0.25, 0.1699], ["Si", 0.25, 0.0, 0.1699], ["Si", 0.0, 0.75, 0.1699], ["Si", 0.25, 0.5, 0.1699], ["Si", 0.5, 0.25, 0.1699], ["Si", 0.75, 0.0, 0.1699], ["Si", 0.5, 0.75, 0.1699], ["Si", 0.75, 0.5, 0.1699], ["Si", 0.125, 0.125, 0.1274], ["Si", 0.375, 0.375, 0.1274], ["Si", 0.125, 0.625, 0.1274], ["Si", 0.375, 0.875, 0.1274], ["Si", 0.625, 0.125, 0.1274], ["Si", 0.875, 0.375, 0.1274], ["Si", 0.625, 0.625, 0.1274], ["Si", 0.875, 0.875, 0.1274], ["Si", 0.9993, 0.998, 0.0848], ["Si", 0.2493, 0.2502, 0.0839], ["Si", 0.9988, 0.4967, 0.0852], ["Si", 0.2521, 0.7506, 0.0851], ["Si", 0.4961, 0.0011, 0.0841], ["Si", 0.7506, 0.2485, 0.0838], ["Si", 0.4997, 0.4974, 0.0858], ["Si", 0.7475, 0.754, 0.0857], ["Si", 0.1178, 0.3678, 0.041], ["Si", 0.3709, 0.1245, 0.0396], ["Si", 0.1275, 0.8757, 0.0425], ["Si", 0.3736, 0.6184, 0.0438], ["Si", 0.6223, 0.3754, 0.042], ["Si", 0.8676, 0.1129, 0.0412], ["Si", 0.6178, 0.8723, 0.042], ["Si", 0.8708, 0.625, 0.0454], ["Si", 0.014, 0.2147, 0.0015], ["Si", 0.2275, 0.0172, 0.9976], ["Si", 0.0158, 0.7283, 0.0057], ["Si", 0.2233, 0.5186, 0.0032], ["Si", 0.5153, 0.2342, 0.9995], ["Si", 0.7131, 0.0159, 0.9983], ["Si", 0.5175, 0.7207, 0.0025], ["Si", 0.7288, 0.5235, 0.0032], ["Si", 0.5763, 0.4301, 0.6404], ["Si", 0.9393, 0.225, 0.9073], ["O", 0.1341, 0.635, 0.9053], ["O", 0.6486, 0.6653, 0.7483], ["Al", 0.9714, 0.9609, 0.872], ["Si", 0.5348, 0.5055, 0.5121], ["O", 0.5637, 0.2751, 0.6564], ["O", 0.4256, 0.4305, 0.6367], ["O", 0.9694, 0.9842, 0.7354], ["Si", 0.7748, 0.3221, 0.7855], ["O", 0.0638, 0.2195, 0.8828], ["O", 0.5075, 0.5108, 0.4615], ["O", 0.3, 0.2161, 0.652], ["O", 0.8703, 0.4368, 0.6605], ["O", 0.8755, 0.085, 0.8964], ["O", 0.6848, 0.1912, 0.5614], ["Si", 0.3117, 0.3634, 0.8401], ["Si", 0.6957, 0.0458, 0.5726], ["O", 0.4566, 0.2392, 0.5862], ["O", 0.1749, 0.7606, 0.6231], ["O", 0.5658, 0.9843, 0.5597], ["O", 0.4389, 0.8501, 0.6516], ["O", 0.5954, 0.7315, 0.8949], ["Si", 0.2517, 0.5469, 0.9098], ["Al", 0.6432, 0.5155, 0.7254], ["O", 0.4815, 0.988, 0.4806], ["Al", 0.2246, 0.7446, 0.7353], ["Si", 0.2558, 0.9437, 0.9018], ["O", 0.9493, 0.2477, 0.9569], ["O", 0.5458, 0.3588, 0.5211], ["O", 0.2746, 0.9742, 0.9513], ["O", 0.7681, 0.8028, 0.598], ["O", 0.8427, 0.3303, 0.8936], ["Si", 0.8665, 0.3423, 0.6996], ["Si", 0.1636, 0.4699, 0.4973], ["O", 0.625, 0.6231, 0.9879], ["O", 0.4458, 0.2948, 0.8629], ["O", 0.1296, 0.2037, 0.5947], ["O", 0.1127, 0.6108, 0.7342], ["O", 0.5565, 0.0611, 0.8109], ["O", 0.9663, 0.7706, 0.9607], ["Si", 0.6344, 0.9387, 0.8147], ["Si", 0.4169, 0.2801, 0.6332], ["Si", 0.987, 0.4839, 0.6315], ["Si", 0.7691, 0.449, 0.9114], ["O", 0.2364, 0.2535, 0.8198], ["O", 0.1959, 0.6035, 0.5133], ["O", 0.0151, 0.61, 0.8166], ["O", 0.3277, 0.7494, 0.4628], ["Al", 0.0289, 0.7516, 0.9119], ["O", 0.868, 0.8632, 0.4341], ["O", 0.1211, 0.6251, 0.9965], ["Al", 0.7668, 0.7584, 0.7723], ["Si", 0.5368, 0.295, 0.9062], ["O", 0.4764, 0.8655, 0.73], ["O", 0.956, 0.8586, 0.6542], ["O", 0.5623, 0.8137, 0.806], ["Si", 0.8527, 0.8405, 0.5588], ["O", 0.1601, 0.3728, 0.5354], ["O", 0.365, 0.8481, 0.89], ["O", 0.1106, 0.4673, 0.6579], ["O", 0.7919, 0.4687, 0.9606], ["Si", 0.9789, 0.1854, 0.4812], ["O", 0.9823, 0.3977, 0.5897], ["O", 0.129, 0.6387, 0.4273], ["O", 0.7706, 0.6925, 0.823], ["O", 0.0123, 0.0382, 0.8253], ["O", 0.1077, 0.218, 0.4573], ["Si", 0.0368, 0.683, 0.7735], ["Al", 0.6689, 0.145, 0.666], ["O", 0.8099, 0.9825, 0.5479], ["O", 0.1397, 0.7896, 0.7789], ["O", 0.4304, 0.5821, 0.5335], ["O", 0.7991, 0.2159, 0.6865], ["Al", 0.9038, 0.0428, 0.7783], ["O", 0.0926, 0.0894, 0.6677], ["O", 0.1994, 0.8586, 0.6964], ["Al", 0.7854, 0.8798, 0.6444], ["O", 0.8388, 0.1896, 0.7817], ["O", 0.8326, 0.7498, 0.5196], ["O", 0.9673, 0.6288, 0.6205], ["O", 0.2455, 0.4301, 0.8784], ["O", 0.2554, 0.0546, 0.8696], ["O", 0.845, 0.423, 0.812], ["O", 0.3825, 0.6138, 0.9007], ["Al", 0.1198, 0.4541, 0.7116], ["O", 0.907, 0.72, 0.7527], ["O", 0.7641, 0.9282, 0.7859], ["O", 0.6423, 0.1299, 0.4432], ["Al", 0.7408, 0.7538, 0.8734], ["Si", 0.5815, 0.297, 0.5649], ["Al", 0.7161, 0.0408, 0.9031], ["Si", 0.1907, 0.1241, 0.6324], ["O", 0.6237, 0.4141, 0.9043], ["O", 0.6241, 0.1358, 0.9888], ["O", 0.6694, 0.566, 0.5194], ["O", 0.5549, 0.0529, 0.6854], ["O", 0.5983, 0.7995, 0.5093], ["O", 0.6942, 0.9306, 0.863], ["O", 0.506, 0.4613, 0.7433], ["O", 0.2574, 0.0023, 0.6172], ["Si", 0.0301, 0.7644, 0.6177], ["Si", 0.4984, 0.9022, 0.5234], ["O", 0.76, 0.3959, 0.7371], ["O", 0.7284, 0.0397, 0.6241], ["O", 0.6381, 0.3078, 0.8042], ["O", 0.0298, 0.4717, 0.4711], ["O", 0.3759, 0.8357, 0.5384], ["Si", 0.3697, 0.4937, 0.7569], ["Si", 0.4552, 0.7413, 0.9099], ["O", 0.4537, 0.7708, 0.96], ["O", 0.7133, 0.6807, 0.4518], ["O", 0.2612, 0.4022, 0.4626], ["O", 0.4731, 0.2764, 0.9507], ["Al", 0.5613, 0.2025, 0.8323], ["Al", 0.3276, 0.6958, 0.5157], ["Si", 0.0628, 0.2981, 0.5638], ["O", 0.8147, 0.5712, 0.8863], ["O", 0.9948, 0.8299, 0.5733], ["Al", 0.0551, 0.9522, 0.6923], ["O", 0.2643, 0.4831, 0.9559], ["O", 0.1209, 0.1181, 0.9872], ["O", 0.3595, 0.4624, 0.807], ["O", 0.8549, 0.2511, 0.4612], ["Al", 0.1454, 0.1432, 0.8439], ["O", 0.9948, 0.3549, 0.7241], ["O", 0.3634, 0.6533, 0.7529], ["Al", 0.2821, 0.8653, 0.6432], ["Si", 0.5352, 0.9049, 0.6854], ["O", 0.6773, 0.8506, 0.6819], ["O", 0.1079, 0.8947, 0.8976], ["Al", 0.8704, 0.5646, 0.8323], ["O", 0.7281, 0.9678, 0.9504], ["Al", 0.5059, 0.7429, 0.7604], ["O", 0.9731, 0.0383, 0.4714], ["O", 0.6164, 0.1716, 0.8886], ["O", 0.8991, 0.8153, 0.882], ["Si", 0.7038, 0.7001, 0.5019], ["O", 0.6384, 0.5209, 0.6717], ["O", 0.6353, 0.4086, 0.5946], ["O", 0.2656, 0.4263, 0.7313], ["O", 0.9811, 0.2194, 0.53]]}, "definitions": "The barrier for holes is the channel's valence edge less the insulator's, and that for electrons is the insulator's conduction edge less the channel's. By our own rule, the glass's valence edge passes over one filled level for every 20 anions, which in oxides usually puts it 0.2 to 0.7 eV under the highest, and with nitrogen can put it further. Its conduction edge passes over up to as many empty levels that are spread over fewer than ten atoms.", "run_times": ["r²SCAN and HSE06 on the channel's crystal in our DFT code (8 atoms): 26 s on 16 vCPUs (Intel Xeon).", "melt, quench and vibrations of the glass with PET-MAD, 6 runs (112 atoms): 2,626 to 3,510 s each on 4 vCPUs (AMD EPYC).", "r²SCAN relaxation of the glass in our DFT code, 6 runs (112 atoms): 91 to 248 s each on 16 vCPUs (AMD EPYC, Intel Xeon).", "levels of the glass in our DFT code, once with HSE06 and twice with dielectric-dependent PBE0, 6 runs (112 atoms): 170 to 353 s each on 16 vCPUs (AMD EPYC, Intel Xeon).", "melt and quench of the insulator on the channel with PET-MAD, 10 runs (230 atoms): 615 to 1,638 s each on 16 vCPUs (AMD EPYC, Intel Xeon).", "r²SCAN relaxation of the stack in our DFT code, 10 runs (230 atoms): 95 to 227 s each on 16 vCPUs (AMD EPYC, Intel Xeon)."]}